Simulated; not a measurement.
{"formula": "Ba2Nb5O9", "space_group": "P4/mmm", "property": "dilute substitutional solute", "of": {"solute": "Zn"}, "method": {"name": "r²SCAN supercell, relaxed in a fixed cell and corrected for its strain", "program": "dft", "known_error": "In pure non-magnetic metals, plain r²SCAN missed 22 measured heats of solution by 0.13 eV on average and up to 0.5, 32 changes of volume by 0.6 Å³ and up to 3.8, with transition metals' the worst, and 18 bindings with a vacancy by 0.07 eV and up to 0.2, and all three heats at saturation were 0.3 to 0.7 eV too high; no compound was checked."}, "notes": ["One atom of Zn took the place of one of Nb or Ba or O in a supercell of 80 atoms that repeats every 9.3 Å, and the atoms were relaxed in the fixed cell. Each of eight unlike sites was calculated.", "An element's sites are numbered in the order in which the structure lists them."], "structure": {"cell": {"a": 4.179, "c": 12.246}, "sites": [["Ba", "2g", 0, 0, 0.1681], ["Nb", "1c", 0.5, 0.5, 0], ["Nb", "2e", 0, 0.5, 0.5], ["Nb", "2h", 0.5, 0.5, 0.337], ["O", "1b", 0, 0, 0.5], ["O", "2f", 0, 0.5, 0], ["O", "2h", 0.5, 0.5, 0.1606], ["O", "4i", 0, 0.5, 0.3273]], "relaxed_in": "r²SCAN", "starting_structure": "a measured one from the Crystallography Open Database"}, "values": {"replaces": "Nb", "site": ["Nb", "2h", 0.5, 0.5, 0.337], "heat_of_solution_from_its_element_eV": 1.41, "chemical_potential_of_the_replaced_atom_for_that_heat_from_its_element_eV": -0.64, "heat_of_solution_at_saturation_eV": 1.47, "change_of_volume_Å3_per_solute_atom": -1.4}, "ground_state": {"method": "r²SCAN", "program": "dft", "energy_above_hull_meV_per_atom": 0, "magnetic_order": "none"}, "notes_on_the_results": {"notes": ["Its heat of solution on Nb3 is 1.41 eV, counted from hcp Zn (space group P6_3/mmc). That is for the growth of the host that favours the solute most, with a chemical potential, counted from the element at 0 K, of −0.64 eV for Nb, in equilibrium with solid BaNb₈O₁₄ from the Materials Project and solid Ba₉Nb₁₀O₃₀ from the Materials Project. The heat would be 1.46 eV on Nb1, 1.83 eV on Nb2, 2.59 eV on Ba, 4.41 eV on O1, 5.07 eV on O2, 5.46 eV on O4 and 5.49 eV on O3, in the growth that favours each. So those differences needn't be site preferences. The Zn prefers the site of Nb3 to that of Ba by 1.18 eV where the host is grown poorest in Nb or Ba, and the site of Nb3 to that of Ba by 1.91 eV where it is poorest in O. At saturation the heat on Nb3 is 1.47 eV, with chemical potentials, counted from the elements at 0 K, of −0.06 eV for Zn and −0.64 eV for Nb, in equilibrium with solid NbZn₃ from the Materials Project, solid BaNb₈O₁₄ from the Materials Project and solid Ba₉Nb₁₀O₃₀ from the Materials Project. The higher the heat at saturation, the less dissolves.", "With the Zn on Nb3, relaxing moves the nearest atoms: 5 O by 0.07 Å outwards on average. The Zn ends 0.05 Å off the site, and as nearest neighbours has 5 O at 2.12 to 2.18 Å. By the cell's stress and the host's bulk modulus, each atom of Zn would shrink the crystal by 1.4 Å³, or 11% of a mean atom's volume. This state has no moments, and no run started with one on the solute.", "On Nb1 the Zn would change the volume by +1.4 Å³, and has 6 O at 2.00 to 2.25 Å. On Nb2 it would change the volume by −2.5 Å³, and has 4 O at 2.23 to 2.35 Å. On Ba it would change the volume by −2.8 Å³, and has 12 O at 2.92 to 3.09 Å. On O1 it would change the volume by +6.3 Å³, ends 1.44 Å off the site, and has 4 O at 2.22 Å and 4 Nb at 2.60 Å.", "No site between the atoms was calculated. Each cell was relaxed again after the Zn had been pushed 0.3 Å off its place, so that no symmetry could hold it. That lowered the cell's energy by 2.01 eV for the lone Zn on O1 and 0.10 eV for the lone Zn on O2, and the results above are for those forms. A lower form may still have been missed. Zero-point motion and the entropy of vibrations are left out."]}, "run_times": {"this_property": ["Choice of a supercell: 2 s on 16 vCPUs (AMD EPYC).", "r²SCAN single point, 22 runs: from 27 s (16 atoms, 720 k-points) to 8.0 min (80 atoms, 144 k-points, spin-polarised) on 16 vCPUs (AMD EPYC), summing to 68 min.", "r²SCAN single point (80 atoms, 144 k-points, spin-polarised): 8.1 min on 32 vCPUs (AMD EPYC).", "r²SCAN relaxation in a fixed cell, 27 runs (80 atoms, 18 k-points): from 40 s (7 steps) to 4.3 min (spin-polarised, 8 steps) on 16 vCPUs (AMD EPYC), summing to 40 min.", "Together these used 33 vCPU-hours.", "Its runs, timed or not, include those on the perfect crystal, but not any shared ones behind its elements' energies and its competing phases."]}}